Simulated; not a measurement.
{"formula": "BaLaMnSe3", "space_group": "Cmcm", "property": "plasma frequency and Fermi velocity", "method": {"name": "r²SCAN+rVV10", "program": "The DFT code and BoltzTraP2 26.3.1", "known_error": "In our tests on 28 metals, its plasma frequencies missed the measured ones by 13% in the median and were mostly too high, most of all in the magnets Fe and FeSn, at 1.7 and 2.6 times the measured."}, "notes": ["BoltzTraP2 interpolated the bands from 1938 irreducible k-points. The sums over the Fermi surface are at 300 K, without spin–orbit coupling. The plasma frequency is Drude's, unscreened. All electrons are taken to have one mean free path λ, which isn't calculated. Correlations that make electrons heavier are left out.", "These are the figures of the magnetic order that is given, and can change much with that order.", "The remaining notes are on the crystal's structure and ground state.", "Without a U, r²SCAN+rVV10 can turn an insulating sulfide or selenide with moments into a metal, as r²SCAN did GaV₄S₈ in our tests, though most such metals had no gap in HSE06 either.", "r²SCAN+rVV10 can give a metal moments that are too large, or that the real one lacks, and can choose the wrong order."], "caution": "The crystal's structure or ground state is in some doubt; see the notes after the results.", "structure": {"cell": {"a": 4.288, "b": 14.13, "c": 11.225}, "sites": [["Ba", "4c", 0, 0.2576, 0.25], ["La", "4a", 0, 0, 0], ["Mn", "4c", 0, 0.533, 0.25], ["Se", "4c", 0, 0.9307, 0.25], ["Se", "8f", 0, 0.3587, 0.5735]], "relaxed_in": "r²SCAN+rVV10", "starting_structure": "a calculated one from the Open Quantum Materials Database"}, "values": {"plasma_frequency_eV": 1.86, "rms_fermi_velocity_1e5_m_per_s": 3.06, "resistivity_times_mean_free_path_1e-16_ohm_m2": 46.7, "lowest_plasma_frequency_eV": 1.45, "highest_plasma_frequency_eV": 2.24, "resistivity_times_mean_free_path_along_best_axis_1e-16_ohm_m2": 31.7, "resistivity_times_mean_free_path_along_worst_axis_1e-16_ohm_m2": 85.2, "spin_polarisation_of_current_percent": -82}, "ground_state": {"method": "r²SCAN+rVV10", "program": "dft", "energy_above_hull_meV_per_atom": 105, "magnetic_order": "ferromagnetic", "kind_of_order_is_decided_in_this_method": false}, "notes_on_the_results": {"notes": ["The plasma frequency is 2.24 eV along c, 1.80 along a and 1.45 along b, with a root mean square of 1.86.", "The resistivity times λ is 31.7 × 10⁻¹⁶ Ω m² along c, 47.7 along a and 85.2 along b, with a harmonic mean of 46.7.", "The mean plasma frequency is 0.55 eV for the majority spin and 1.77 eV for the minority spin, which add in squares. In these sums the two spins have 0.03 and 0.37 states per eV and atom, with root-mean-square velocities of 3.31 and 3.03 × 10⁵ m/s. With one relaxation time, the current's spin polarisation is 82%, in favour of the minority spin.", "The remaining notes are on the crystal's structure and ground state.", "The magnetic order is undecided, since the lowest states are too close to rank with confidence."]}, "run_times": {"this_property": ["r²SCAN+rVV10 single point with band energies, 12 runs (12 atoms, 288 k-points, spin-polarised): from 37 s (bands at 66 k-points) to 1.7 min (bands at 646 k-points) on 16 vCPUs (AMD EPYC), summing to 12 min.", "BoltzTraP2, band interpolation and Boltzmann transport, 5 runs (12 atoms, 8 bands): from 2 s (66 irreducible k-points) to 21 s (1,938 irreducible k-points) on 4 vCPUs (AMD EPYC), summing to 35 s.", "Together these used 3.2 vCPU-hours."]}}